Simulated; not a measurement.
{"formula": "La2FeRu3", "space_group": "R-3m", "property": "magnetic moments under pressure", "method": {"name": "r²SCAN, from cells of slightly less and more volume with the shape and atoms relaxed, at 0 K", "program": "dft", "known_error": "In our tests of r²SCAN on three strongly magnetic metals, the net moment's fall with pressure was within 12% of the measured one in two of them, but three times too small in YFe₂, and in 29 crystals whose d ln m/d ln V was 1 or more, another meta-GGA found no magnetic order in half, and typically differed by a factor of two in the rest."}, "notes": ["The remaining notes are on the crystal's structure and ground state.", "r²SCAN puts the magnetic metals Cr, Fe and Co too low in energy beside many of their compounds, so one that has been made can seem unstable, most of all where that element is among its competing phases.", "r²SCAN can give a metal moments that are too large, or that the real one lacks, and can choose the wrong order."], "caution": "Some of these results are doubtful; see the notes after them.", "values": {"log_moment_slope_with_log_volume": 2.58, "hydrostatic_bulk_modulus_GPa": 125}, "structure": {"cell": {"a": 5.58, "c": 12.442}, "sites": [["La", "6c", 0, 0, 0.3727], ["Fe", "3a", 0, 0, 0], ["Ru", "9d", 0.5, 0, 0.5]], "relaxed_in": "r²SCAN", "starting_structure": "a guess, made by putting other elements into another crystal's structure, and relaxing or resizing it with learned potentials"}, "ground_state": {"method": "r²SCAN", "program": "dft", "energy_above_hull_meV_per_atom": 63, "magnetic_order": "ferromagnetic"}, "notes_on_the_results": {"notes": ["With 2% less and more volume (steps of 0.02 in ln V), and the shape and atoms relaxed, in the same magnetic order, the pressure changes by +2.60 and −2.41 GPa, which is a bulk modulus of 125 GPa. Each 1% of volume changes a by 0.35% and c by 0.30%.", "The integral of the spin density's size, which is 0.89 μB per atom, changes by −5.97% when squeezed and by +4.34% when stretched, so d ln m/d ln V is 2.58. The net moment changes by −0.231 and +0.148 μB per formula unit.", "Its elastic constants didn't settle whether the structure is mechanically stable, and these results are for it with its symmetry kept."]}, "run_times": {"this_property": ["r²SCAN relaxation in a fixed cell, 5 runs (6 atoms, 784 k-points, spin-polarised): from 10 s (1 step) to 46 s (4 steps) on 16 vCPUs, summing to 2.2 min."]}}